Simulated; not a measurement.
{"material": "Ni(001) on MoN-ended MoN(11−20) (δ-MoN structure)", "family": "metal films on conducting carbides and nitrides", "design": {"metal": "Ni(001)", "substrate": "MoN(11-20):MoN"}, "interface": "Ni(001) on MoN-ended MoN(11−20) (δ-MoN structure)", "metal_structure": "fcc", "model": "A clean film on a clean face, at 0 K. It is strained to a common cell with at least six of its atoms to a layer, and never to a smaller one or a multiple of that, even where the two lattices match, so it usually meets the face at many different sites. The work of adhesion is the work to part them, or twice the metal's surface energy if that is less. The contact angle follows from it by the Young–Dupré equation.", "method": "r²SCAN+rVV10 with PAW at 450 eV, in the DFT code. The learned potential PET-MAD searched for the face's reconstruction and the film's placing, and DFT relaxed the lowest that it found, with the ceramic's lower half held and the film's outer layers rigid. There is no dipole correction. Each material's crystal and surface energy, and an insulator's band edges, were calculated once beforehand, and aren't among this design's timed runs.", "check_against_measurements": {"summary": "The work of adhesion was compared with published wetting, mostly read at second hand (Samsonov 1980, Xiao 1996, Nicholas 1998, Frage 2002, and others). Nearly all is of liquid drops, whose works were divided by 0.78, the median ratio of the liquids' measured tensions to the calculated surface energies. Only six pairs on these crystals were scored, too few for a verdict. Changes between Ag, Cu, Co and Ni on TiN were 0.89 J/m² off, against 1.68 for predicting none. The one change of substrate was 2.7 J/m² off, against a single doubtful angle for Co on ZrN, so the least change is supported only for a change of metal. On TiN and TiC, Ag, Cu, Co and Sn came out 0.5 to 1.2 J/m² too high. Pairs that reacted in the laboratory or were disputed were left out, though some are allowed here, such as Co on TiC. The angle was not scored, and the height is unchecked. Those six are all on the rock salt structure. Two that were found later, Cu on Mo₂C and Ag on Ti₂SnC, were missed by 0.1 and 0.2 J/m². The second was calculated to wet fully, so its value is just twice silver's surface energy. The other structures are unchecked, as are films of Sb, Bi and compounds.", "properties": {"work of adhesion": {"bar": "missed, with an error in a change of 1.30 J/m² where at most 0.45 was allowed, on 4 independent changes where 8 were needed", "least_change_taken_as_resolved": "1.5 J/m²"}}}, "warnings": ["This face's ending names its highest atoms, or an ionic crystal's highest cation, which needn't make up its whole outer plane.", "The pair was screened for reactions by a potential with no spin, which can miss this metal's."], "work_of_adhesion_J_per_m2": 3.82, "work_to_part_J_per_m2": 3.82, "work_to_part_before_sides_relax_J_per_m2": 4.43, "work_to_part_by_PET_MAD_J_per_m2": 3.34, "given_back_as_sides_relax_J_per_m2": {"film": 0.32, "ceramic": 0.29}, "contact_angle_degrees": 72, "metal_surface_energy_J_per_m2": 2.91, "ceramic_surface_energy_mean_of_both_faces_J_per_m2": 2.89, "first_layer_above_highest_ceramic_atom_angstrom": 1.75, "first_layer_to_nearest_ceramic_atom": {"Ni–Mo": {"least_angstrom": 2.3, "mean_angstrom": 2.53, "film_atoms": 18, "film_atoms_near_the_least": 15, "near_means_within_angstrom": 0.35}, "Ni–N": {"least_angstrom": 1.88, "mean_angstrom": 2.33, "film_atoms": 18, "film_atoms_near_the_least": 9, "near_means_within_angstrom": 0.35}}, "in_the_top_angstrom_of_a_cell_of_the_bare_face": "4 N and 4 Mo", "area_angstrom2": 111.6, "film_principal_strains": [0.0471, -0.0142], "angle_as_laid_between_film_shortest_in_plane_bond_and_face_shortest_repeat_degrees": 26.7, "k_mesh": [5, 2, 1], "crystals": ["MoN is indexed in P63mc, with a = 5.723 Å, c = 5.630 Å, as DFT relaxed it. It started from the Crystallography Open Database's entry 1532798, which PET-MAD relaxed first."], "structure_relaxed_by_PET_MAD": {"cell_angstrom": [[0.0, 5.63, 0.0], [-19.827, 0.0, 0.0], [0.0, 0.0, 26.243]], "elements": ["Mo", "Mo", "Mo", "Mo", "N", "N", "N", "N", "N", "N", "N", "N", "Mo", "Mo", "Mo", "Mo", "Mo", "Mo", "N", "N", "N", "N", "N", "N", "Mo", "Mo", "Mo", "Mo", "N", "N", "Mo", "Mo", "Mo", "Mo", "Mo", "Mo", "N", "N", "N", "N", "N", "N", "N", "N", "Mo", "Mo", "Mo", "Mo", "N", "N", "N", "N", "N", "N", "Mo", "Mo", "Mo", "Mo", "Mo", "Mo", "Mo", "Mo", "N", "N", "Mo", "Mo", "Mo", "Mo", "N", "N", "N", "N", "N", "N", "N", "N", "Mo", "Mo", "Mo", "Mo", "N", "N", "N", "N", "Mo", "Mo", "N", "N", "Mo", "Mo", "Mo", "Mo", "Mo", "Mo", "N", "N", "Ni", "Ni", "Ni", "Ni", "Ni", "Ni", "Ni", "Ni", "Ni", "Ni", "Ni", "Ni", "Ni", "Ni", "Ni", "Ni", "Ni", "Ni", "Ni", "Ni", "Ni", "Ni", "Ni", "Ni", "Ni", "Ni", "Ni", "Ni", "Ni", "Ni", "Ni", "Ni", "Ni", "Ni", "Ni", "Ni", "Ni", "Ni", "Ni", "Ni", "Ni", "Ni", "Ni", "Ni", "Ni", "Ni", "Ni", "Ni", "Ni", "Ni", "Ni", "Ni", "Ni", "Ni", "Ni", "Ni", "Ni", "Ni", "Ni", "Ni", "Ni", "Ni", "Ni", "Ni", "Ni", "Ni", "Ni", "Ni", "Ni", "Ni", "Ni", "Ni"], "positions_angstrom": [[-7.475, 2.851, 6.731], [-17.388, 2.851, 6.731], [-2.439, 0.038, 6.731], [-12.353, 0.038, 6.731], [-3.948, 1.352, 6.703], [-13.862, 1.352, 6.703], [-5.965, 4.166, 6.704], [-15.878, 4.166, 6.704], [-2.324, 4.293, 5.5], [-12.237, 4.293, 5.5], [-7.59, 1.477, 5.5], [-17.503, 1.477, 5.5], [-7.416, 0.028, 6.699], [-17.33, 0.028, 6.699], [-2.496, 2.845, 6.699], [-12.409, 2.845, 6.699], [-4.79, 2.734, 7.994], [-14.703, 2.734, 7.994], [-6.64, 1.51, 8.051], [-16.553, 1.51, 8.051], [-3.273, 4.325, 8.051], [-13.186, 4.325, 8.051], [-8.922, 4.244, 6.776], [-18.835, 4.244, 6.776], [-19.787, 0.001, 8.04], [-9.874, 0.001, 8.04], [-0.04, 2.817, 8.04], [-9.953, 2.817, 8.04], [-0.991, 1.43, 6.777], [-10.904, 1.43, 6.777], [-5.124, 5.549, 7.994], [-15.037, 5.549, 7.994], [-2.546, 2.806, 9.38], [-12.46, 2.806, 9.38], [-7.367, 5.621, 9.38], [-17.28, 5.621, 9.38], [-9.088, 1.361, 9.497], [-19.001, 1.361, 9.497], [-0.826, 4.176, 9.497], [-10.739, 4.176, 9.497], [-5.782, 4.176, 9.498], [-15.696, 4.176, 9.498], [-4.131, 1.361, 9.498], [-14.044, 1.361, 9.498], [-2.41, 5.621, 9.615], [-12.324, 5.621, 9.615], [-7.503, 2.806, 9.615], [-17.416, 2.806, 9.615], [-1.67, 1.526, 10.913], [-11.562, 1.532, 10.902], [-8.252, 4.359, 10.884], [-18.174, 4.333, 10.892], [-3.297, 4.161, 10.889], [-13.193, 4.159, 10.919], [-9.79, 2.832, 10.879], [-19.713, 2.814, 10.89], [-4.952, -0.029, 10.81], [-14.888, -0.027, 10.931], [-4.965, 2.794, 10.902], [-14.862, 2.793, 10.848], [-0.127, 5.628, 10.889], [-10.03, 5.64, 10.883], [-6.615, 1.338, 10.884], [-16.527, 1.377, 10.901], [-7.467, 2.841, 12.251], [-17.447, 2.832, 12.36], [-2.419, 0.006, 12.306], [-12.325, 0.02, 12.291], [-4.137, 1.338, 12.332], [-14.003, 1.378, 12.349], [-5.808, 4.206, 12.33], [-15.72, 4.135, 12.362], [-0.877, 4.123, 12.348], [-10.719, 4.203, 12.365], [-9.059, 1.379, 12.321], [-19.004, 1.309, 12.364], [-7.377, 5.674, 12.52], [-17.22, 5.652, 12.434], [-2.589, 2.826, 12.535], [-12.39, 2.821, 12.542], [-6.558, 1.634, 13.667], [-16.49, 1.515, 13.72], [-8.265, 4.164, 13.657], [-18.29, 4.323, 13.638], [-4.89, 2.826, 13.67], [-14.706, 2.833, 13.704], [-3.443, 4.376, 13.668], [-13.262, 4.387, 13.665], [-0.123, -0.025, 13.707], [-9.744, -0.075, 13.701], [-19.739, 2.809, 13.717], [-9.975, 2.715, 13.688], [-5.092, 0.051, 13.69], [-14.941, 0.018, 13.702], [-1.682, 1.419, 13.713], [-11.471, 1.316, 13.804], [-2.833, 7.628, 15.18], [-1.902, 5.479, 15.603], [-0.895, 8.995, 15.774], [-6.654, 8.262, 15.441], [-5.231, 6.421, 15.848], [-4.045, 9.873, 15.529], [-8.8, 7.216, 15.658], [-7.58, 4.941, 15.228], [-12.134, 8.132, 15.235], [-10.998, 6.045, 15.655], [-9.854, 9.496, 15.749], [-14.24, 7.002, 15.722], [-13.12, 10.379, 15.497], [-17.355, 7.859, 15.289], [-16.378, 5.738, 15.685], [-15.307, 9.253, 15.804], [-19.578, 6.784, 15.751], [-18.476, 10.094, 15.503], [-2.595, 9.378, 17.335], [-1.516, 7.202, 17.316], [-0.337, 5.018, 17.346], [-5.939, 10.224, 17.2], [-4.719, 8.179, 17.239], [-3.61, 5.932, 17.34], [-8.079, 9.014, 17.278], [-7.057, 6.776, 17.305], [-11.491, 9.972, 17.307], [-10.392, 7.776, 17.32], [-9.217, 5.569, 17.31], [-13.56, 8.722, 17.314], [-12.552, 6.536, 17.324], [-16.969, 9.678, 17.342], [-15.872, 7.491, 17.348], [-14.694, 5.297, 17.365], [-19.025, 8.452, 17.325], [-17.997, 6.238, 17.34], [-3.149, 7.64, 19.01], [-2.048, 5.451, 19.01], [-0.946, 8.891, 19.01], [-6.454, 8.578, 19.01], [-5.352, 6.389, 19.01], [-4.251, 9.83, 19.01], [-8.657, 7.327, 19.01], [-7.555, 5.138, 19.01], [-11.961, 8.266, 19.01], [-10.86, 6.076, 19.01], [-9.758, 9.517, 19.01], [-14.164, 7.015, 19.01], [-13.062, 10.455, 19.01], [-17.468, 7.953, 19.01], [-16.367, 5.764, 19.01], [-15.266, 9.204, 19.01], [-19.671, 6.702, 19.01], [-18.57, 10.142, 19.01], [-2.598, 9.36, 20.743], [-1.497, 7.171, 20.743], [-0.396, 4.982, 20.743], [-5.903, 10.299, 20.743], [-4.802, 8.109, 20.743], [-3.7, 5.92, 20.743], [-8.106, 9.048, 20.743], [-7.004, 6.858, 20.743], [-11.41, 9.986, 20.743], [-10.309, 7.797, 20.743], [-9.207, 5.607, 20.743], [-13.613, 8.735, 20.743], [-12.512, 6.546, 20.743], [-16.918, 9.673, 20.743], [-15.816, 7.484, 20.743], [-14.715, 5.294, 20.743], [-19.121, 8.422, 20.743], [-18.019, 6.233, 20.743]]}, "structure_relaxed_by_DFT": {"cell_angstrom": [[0.0, 5.63, 0.0], [-19.827, 0.0, 0.0], [0.0, 0.0, 26.243]], "elements": ["Mo", "Mo", "Mo", "Mo", "N", "N", "N", "N", "N", "N", "N", "N", "Mo", "Mo", "Mo", "Mo", "Mo", "Mo", "N", "N", "N", "N", "N", "N", "Mo", "Mo", "Mo", "Mo", "N", "N", "Mo", "Mo", "Mo", "Mo", "Mo", "Mo", "N", "N", "N", "N", "N", "N", "N", "N", "Mo", "Mo", "Mo", "Mo", "N", "N", "N", "N", "N", "N", "Mo", "Mo", "Mo", "Mo", "Mo", "Mo", "Mo", "Mo", "N", "N", "Mo", "Mo", "Mo", "Mo", "N", "N", "N", "N", "N", "N", "N", "N", "Mo", "Mo", "Mo", "Mo", "N", "N", "N", "N", "Mo", "Mo", "N", "N", "Mo", "Mo", "Mo", "Mo", "Mo", "Mo", "N", "N", "Ni", "Ni", "Ni", "Ni", "Ni", "Ni", "Ni", "Ni", "Ni", "Ni", "Ni", "Ni", "Ni", "Ni", "Ni", "Ni", "Ni", "Ni", "Ni", "Ni", "Ni", "Ni", "Ni", "Ni", "Ni", "Ni", "Ni", "Ni", "Ni", "Ni", "Ni", "Ni", "Ni", "Ni", "Ni", "Ni", "Ni", "Ni", "Ni", "Ni", "Ni", "Ni", "Ni", "Ni", "Ni", "Ni", "Ni", "Ni", "Ni", "Ni", "Ni", "Ni", "Ni", "Ni", "Ni", "Ni", "Ni", "Ni", "Ni", "Ni", "Ni", "Ni", "Ni", "Ni", "Ni", "Ni", "Ni", "Ni", "Ni", "Ni", "Ni", "Ni"], "positions_angstrom": [[-7.475, 2.851, 6.731], [-17.388, 2.851, 6.731], [-2.439, 0.038, 6.731], [-12.353, 0.038, 6.731], [-3.948, 1.352, 6.703], [-13.862, 1.352, 6.703], [-5.965, 4.166, 6.704], [-15.878, 4.166, 6.704], [-2.324, 4.293, 5.5], [-12.237, 4.293, 5.5], [-7.59, 1.477, 5.5], [-17.503, 1.477, 5.5], [-7.416, 0.028, 6.699], [-17.33, 0.028, 6.699], [-2.496, 2.845, 6.699], [-12.409, 2.845, 6.699], [-4.79, 2.734, 7.994], [-14.703, 2.734, 7.994], [-6.64, 1.51, 8.051], [-16.553, 1.51, 8.051], [-3.273, 4.325, 8.051], [-13.186, 4.325, 8.051], [-8.922, 4.244, 6.776], [-18.835, 4.244, 6.776], [-19.787, 0.001, 8.04], [-9.874, 0.001, 8.04], [-0.04, 2.817, 8.04], [-9.953, 2.817, 8.04], [-0.991, 1.43, 6.777], [-10.904, 1.43, 6.777], [-5.124, 5.549, 7.994], [-15.037, 5.549, 7.994], [-2.546, 2.806, 9.38], [-12.46, 2.806, 9.38], [-7.367, 5.621, 9.38], [-17.28, 5.621, 9.38], [-9.088, 1.361, 9.497], [-19.001, 1.361, 9.497], [-0.826, 4.176, 9.497], [-10.739, 4.176, 9.497], [-5.782, 4.176, 9.498], [-15.696, 4.176, 9.498], [-4.131, 1.361, 9.498], [-14.044, 1.361, 9.498], [-2.41, 5.621, 9.615], [-12.324, 5.621, 9.615], [-7.503, 2.806, 9.615], [-17.416, 2.806, 9.615], [-1.663, 1.517, 10.919], [-11.562, 1.527, 10.9], [-8.257, 4.357, 10.888], [-18.176, 4.329, 10.899], [-3.307, 4.158, 10.907], [-13.206, 4.148, 10.93], [-9.798, 2.823, 10.877], [-19.743, 2.818, 10.876], [-4.956, 0.003, 10.859], [-14.858, 0.0, 10.928], [-4.966, 2.822, 10.911], [-14.887, 2.81, 10.89], [-0.094, 5.637, 10.873], [-10.022, 5.635, 10.883], [-6.61, 1.344, 10.911], [-16.525, 1.348, 10.926], [-7.457, 2.852, 12.228], [-17.402, 2.803, 12.309], [-2.435, -0.012, 12.305], [-12.352, 0.01, 12.253], [-4.112, 1.352, 12.309], [-14.012, 1.37, 12.341], [-5.811, 4.215, 12.318], [-15.733, 4.164, 12.34], [-0.865, 4.126, 12.331], [-10.724, 4.222, 12.351], [-9.06, 1.41, 12.328], [-19.019, 1.327, 12.344], [-7.379, 5.668, 12.537], [-17.273, 5.619, 12.478], [-2.549, 2.8, 12.508], [-12.402, 2.81, 12.536], [-6.552, 1.629, 13.721], [-16.516, 1.489, 13.759], [-8.281, 4.171, 13.678], [-18.285, 4.281, 13.66], [-4.873, 2.811, 13.607], [-14.727, 2.818, 13.651], [-3.413, 4.36, 13.7], [-13.277, 4.358, 13.669], [-0.135, 0.002, 13.626], [-9.734, -0.048, 13.651], [-19.714, 2.831, 13.674], [-10.034, 2.744, 13.653], [-5.069, 0.038, 13.62], [-14.957, -0.005, 13.653], [-1.721, 1.374, 13.775], [-11.483, 1.317, 13.792], [-2.929, 7.666, 15.227], [-1.956, 5.492, 15.509], [-0.935, 8.99, 15.741], [-6.63, 8.333, 15.407], [-5.279, 6.447, 15.779], [-4.147, 9.886, 15.509], [-8.793, 7.256, 15.627], [-7.612, 4.995, 15.246], [-12.122, 8.189, 15.267], [-10.994, 6.063, 15.617], [-9.843, 9.528, 15.708], [-14.247, 7.045, 15.682], [-13.142, 10.435, 15.485], [-17.394, 7.944, 15.298], [-16.416, 5.788, 15.614], [-15.32, 9.3, 15.759], [-19.607, 6.823, 15.717], [-18.551, 10.175, 15.506], [-2.625, 9.417, 17.289], [-1.543, 7.225, 17.287], [-0.388, 5.046, 17.297], [-5.963, 10.267, 17.183], [-4.758, 8.191, 17.222], [-3.645, 5.973, 17.286], [-8.093, 9.043, 17.254], [-7.068, 6.827, 17.276], [-11.497, 10.005, 17.277], [-10.407, 7.803, 17.275], [-9.22, 5.606, 17.28], [-13.592, 8.762, 17.28], [-12.568, 6.569, 17.296], [-16.982, 9.72, 17.302], [-15.892, 7.531, 17.304], [-14.732, 5.342, 17.322], [-19.056, 8.489, 17.289], [-18.023, 6.274, 17.313], [-3.172, 7.674, 18.989], [-2.071, 5.484, 18.989], [-0.969, 8.925, 18.989], [-6.477, 8.612, 18.989], [-5.375, 6.423, 18.989], [-4.274, 9.863, 18.989], [-8.68, 7.361, 18.989], [-7.578, 5.172, 18.989], [-11.984, 8.299, 18.989], [-10.883, 6.11, 18.989], [-9.781, 9.55, 18.989], [-14.187, 7.048, 18.989], [-13.086, 10.489, 18.989], [-17.491, 7.987, 18.989], [-16.39, 5.797, 18.989], [-15.288, 9.238, 18.989], [-19.694, 6.736, 18.989], [-18.593, 10.176, 18.989], [-2.622, 9.394, 20.722], [-1.52, 7.205, 20.722], [-0.419, 5.015, 20.722], [-5.926, 10.332, 20.722], [-4.824, 8.143, 20.722], [-3.723, 5.954, 20.722], [-8.129, 9.081, 20.722], [-7.027, 6.892, 20.722], [-11.433, 10.02, 20.722], [-10.332, 7.83, 20.722], [-9.23, 5.641, 20.722], [-13.636, 8.769, 20.722], [-12.535, 6.579, 20.722], [-16.941, 9.707, 20.722], [-15.839, 7.518, 20.722], [-14.738, 5.328, 20.722], [-19.144, 8.456, 20.722], [-18.042, 6.266, 20.722]]}, "run_times": ["search of a film's placings with PET-MAD (168 atoms): 218 s on 16 vCPUs (AMD EPYC).", "r²SCAN+rVV10 relaxation of a slab (168 atoms): 4,044 s on 60 vCPUs (Intel Xeon).", "r²SCAN+rVV10 relaxation of a slab, 4 runs (72 to 96 atoms): 131 to 3,535 s each on 16 vCPUs (AMD EPYC)."]}